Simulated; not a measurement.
{"formula": "CrSbS4", "space_group": "C2/m", "property": "effective masses", "method": {"name": "r²SCAN+rVV10 without spin–orbit coupling or phonons, as the bare bands' conductivity masses, averaged over each edge's carriers at 300 K", "program": "The DFT code and BoltzTraP2 26.3.1", "known_error": "We have no test on magnets, whose masses depend strongly on the functional."}, "notes": ["The layers lie in the bc plane.", "A carrier's mass is the harmonic mean over directions.", "The distance to the next band is the least at one k-point, among the states within 0.1 eV of the edge.", "The moments are held in their order, which a real crystal may have lost at 300 K. Another order, even of nearly the same energy, can halve or double a heavy mass.", "The remaining notes are on the crystal's structure and ground state.", "Without a U, the gap in r²SCAN+rVV10 of a compound with moments on an open d shell can be several times too narrow.", "r²SCAN+rVV10 can choose the wrong magnetic order, or give one to a crystal that really has none."], "caution": "Some of these results are doubtful; see the notes after them.", "values": {"electron_mass_mₑ": 1.7, "electron_masses_by_direction_mₑ": {"along b": 0.99, "at 6° from the normal to the ab plane": 1.9, "at 6° from a": 4.6}, "electron_mass_within_layers_mₑ": 1.3, "electron_density_of_states_mass_mₑ": 3.2, "effective_density_of_conduction_states_at_300_K_per_cm3": 1.4e+20, "distance_to_the_next_conduction_band_of_its_spin_eV": 0.72, "hole_mass_mₑ": 1.1, "hole_masses_by_direction_mₑ": {"at 5° from the normal to the bc plane": 0.47, "along b": 2.8, "at 5° from c": 4.5}, "hole_mass_within_layers_mₑ": 3.3, "hole_density_of_states_mass_mₑ": 2.8, "effective_density_of_valence_states_at_300_K_per_cm3": 1.2e+20, "distance_to_the_next_valence_band_of_its_spin_eV": 0.1}, "structure": {"cell": {"a": 13.066, "b": 3.55, "c": 6.092, "beta": 116.8}, "sites": [["Cr", "2a", 0, 0, 0], ["Sb", "2d", 0, 0.5, 0.5], ["S", "4i", 0.1233, 0, 0.8015], ["S", "4i", 0.3851, 0, 0.7304]], "relaxed_in": "r²SCAN+rVV10", "starting_structure": "a calculated one from the Open Quantum Materials Database"}, "ground_state": {"method": "r²SCAN+rVV10", "program": "dft", "energy_above_hull_meV_per_atom": 19, "magnetic_order": "antiferromagnetic"}, "notes_on_the_results": {"notes": ["The real crystal may be a metal, without these band edges.", "The magnetic cell is twice as large as the crystal's primitive cell. That folds the bands, so the next band can be the same one, brought from another wavevector."]}, "run_times": {"this_property": ["r²SCAN+rVV10 single point with band energies, 6 runs (12 atoms, 225 k-points, spin-polarised): from 8 s (bands at 2 k-points) to 29 s (bands at 320 k-points) on 16 vCPUs (AMD EPYC), summing to 1.8 min.", "BoltzTraP2, band interpolation and Boltzmann transport (12 atoms, 10 bands, 590 irreducible k-points): 12 s on 4 vCPUs (AMD EPYC).", "Together these used 30 vCPU-minutes."]}}